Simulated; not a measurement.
{"formula": "Ba2AgAs", "space_group": "Fm-3m", "property": "effective masses", "method": {"name": "r²SCAN+rVV10 without spin–orbit coupling or phonons, as the bare bands' conductivity masses, averaged over each edge's carriers at 300 K", "program": "The DFT code and BoltzTraP2 26.3.1", "known_error": "In our tests against HSE06 with spin–orbit coupling, r²SCAN's mean masses were 8% off for the electrons of 12 semiconductors and 13% off for the holes of nine, which were mostly too light."}, "notes": ["The distance to the next band is the least at one k-point, among the states within 0.1 eV of the edge.", "Coordinates of k are in the reciprocal axes of the conventional cell."], "caution": "The crystal's structure or ground state is in some doubt; see the notes after the results.", "structure": {"cell": {"a": 7.969}, "sites": [["Ba", "8c", 0.25, 0.25, 0.25], ["Ag", "4a", 0, 0, 0], ["As", "4b", 0.5, 0.5, 0.5]], "relaxed_in": "r²SCAN+rVV10", "starting_structure": "a calculated one from the Alexandria database"}, "values": {"electron_mass_mₑ": 0.16, "electron_density_of_states_mass_mₑ": 0.83, "effective_density_of_conduction_states_at_300_K_per_cm3": 1.9e+19, "conduction_bottom_at": "near k = (0.45, 0, 0)", "distance_to_the_next_conduction_band_eV": 0.66, "hole_mass_mₑ": 0.3, "hole_density_of_states_mass_mₑ": 1.4, "effective_density_of_valence_states_at_300_K_per_cm3": 4.2e+19, "valence_top_at": "near k = (0.38, 0.37, 0.37)", "distance_to_the_next_valence_band_eV": 1.23}, "ground_state": {"method": "r²SCAN+rVV10", "program": "dft", "energy_above_hull_meV_per_atom": 79, "magnetic_order": "none"}, "notes_on_the_results": {"notes": ["The remaining notes are on the crystal's structure and ground state.", "In r²SCAN+rVV10, a gap as narrow as this crystal's is often half the real one, or less."]}, "run_times": {"this_property": ["r²SCAN+rVV10 single point with band energies, 5 runs (4 atoms, 6×6×6 k-mesh): from 6 s (bands at 22 k-points) to 23 s (bands at 210 k-points) on 4 vCPUs (AMD EPYC), summing to 57 s.", "r²SCAN+rVV10 single point with band energies, 2 runs (4 atoms, 6×6×6 k-mesh, bands at 320 k-points): 5 to 9 s each on 16 vCPUs (AMD EPYC).", "BoltzTraP2, band interpolation and Boltzmann transport (4 atoms, 2 bands, 524 irreducible k-points): 18 s on 4 vCPUs (AMD EPYC).", "Together these used 8.7 vCPU-minutes."]}}